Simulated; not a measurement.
{"formula": "TeI4", "space_group": "I4_1/amd", "property": "the gap and the moments in a hybrid functional", "method": {"name": "a hybrid functional, starting from the crystal as relaxed in r²SCAN+rVV10", "program": "dft", "settings": {"hybrid": "B3LYP"}, "run_in": "B3LYP", "as_run": ["The DFT code calculated the crystal as relaxed in r²SCAN+rVV10, with no atom moved, in B3LYP, which has 20% exact exchange at every range, with parameters fitted to molecules."], "in_general": "Bands and any moments are made self-consistent in the hybrid from the ground state's magnetic order, with atoms held and without spin–orbit coupling. The less a crystal screens, the more exact exchange it needs. In our tests against 125 nonmagnetic solids' measured gaps, HSE06 was mostly nearer where PBE0 gave under 5 eV, which averaged 0.5 too wide. PBE0 was nearer above. Beyond 6.5 eV both fell short. The DFT code gives the levels and the moments, and our own scripts find the band edges among them.", "caveats": ["Spin–orbit coupling, which is left out, may narrow this gap. In our tests on 207 iodides, pooled over methods from PBE and r²SCAN to hybrids and G₀W₀, it took 0.2 eV off the gap in the median, and up to 0.5."]}, "notes": ["The DFT code calculated the crystal as relaxed in r²SCAN+rVV10, with no atom moved, in B3LYP, which has 20% exact exchange at every range, with parameters fitted to molecules."], "structure": {"origin_choice": 2, "cell": {"a": 16.895, "c": 11.79}, "sites": [["Te", "16h", 0, 0.1106, 0.229], ["I", "16h", 0, 0.12, 0.5051], ["I", "16h", 0, 0.1261, -0.005], ["I", "32i", 0.1237, 0.0015, 0.2399]], "relaxed_in": "r²SCAN+rVV10", "starting_structure": "a calculated one from the Materials Project"}, "values": {"band_gap_by_B3LYP_in_eV": 2.61}, "notes_on_the_results": {"notes": ["Band gap (B3LYP): 2.61 eV, indirect, from a point near k = (0.31, 0, 0.47) to a point near k = (0, 0, 0.53). At their nearest, the two edges' k-points lie 0.12 Å⁻¹ apart. The least direct gap is 2.64 eV, at a point near k = (0, 0, 0.53). Spin–orbit coupling, which is left out, may narrow this gap. In our tests on 207 iodides, pooled over methods from PBE and r²SCAN to hybrids and G₀W₀, it took 0.2 eV off the gap in the median, and up to 0.5. r²SCAN+rVV10's own gap is 1.75 eV, and its least direct gap is 1.79 eV. Here k is in the reciprocal axes of the conventional cell."]}, "run_times": {"this_calculation": ["B3LYP single point with band energies (40 atoms, 3 k-points, bands at 3 k-points): 92 s on 32 vCPUs (AMD EPYC)."]}}